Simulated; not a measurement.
{"formula": "Ba2Pd3InGa4", "space_group": "P-4m2", "property": "relaxed structure and formation energy", "method": {"name": "r²SCAN", "program": "dft", "known_error": "On alloys and other crystals with few anions or none in our tests, it missed measured formation enthalpies by 0.05 eV per atom and volumes by 1.5% on average. Its competing phases and elements may have used any of our builds. Put on one zero, their energies agreed within 0.13 meV per atom in nine of ten, but about one magnetic run in fifty ended in another state."}, "notes": ["A learned potential took the relaxation's first steps, and DFT finished it. No distortion of lower symmetry was looked for, except any that an order of spins or orbitals brings, so the crystal may be unstable against one.", "The hull is built from a list of measured and predicted phases of these elements, in the same method. Most of those were relaxed by a learned potential and then loosely by DFT, which in a few left the potential's cell as it was.", "In our tests the cohesive energies of 22 transition metals missed by 0.4 eV per atom on average, and a compound carries its elements' errors in proportion.", "The states at the Fermi level are averaged over about 0.1 eV.", "A label such as Pd1 counts that element's sites, in the structure's order.", "Our list of phases has no other structure of this formula, so none was compared."], "values": {"formation_energy_eV_per_atom": -0.627, "energy_above_hull_meV_per_atom": 66, "cohesive_energy_eV_per_atom": 3.64, "band_gap_eV": 0.0, "states_at_fermi_level_per_eV_per_atom": 0.68, "unenhanced_sommerfeld_coefficient_mJ_per_K2_per_mol_of_atoms": 1.61, "density_g_per_cm3": 7.36, "volume_Å3_per_atom": 22.28, "magnetic_order": "none", "dimensions_of_bonding": 3, "is_polar": false, "nearest_neighbours_Å": {"Pd–Ga": 2.59, "In–Ga": 2.72, "Ba–Ga": 3.44}, "neighbours": {"Ba": "8 Ga (4 at 3.44 and 4 at 3.48 Å), 6 Pd (4 at 3.49 and 2 at 3.59 Å) and 2 In at 3.59 Å", "Pd1": "4 Ga at 2.72 Å, 4 In at 3.20 Å and 4 Ba at 3.59 Å [distorted cuboctahedron]", "Pd2": "5 Ga (4 at 2.59 and 1 at 2.66 Å) and 4 Ba at 3.49 Å", "In": "4 Ga at 2.72 Å, 4 Pd at 3.20 Å and 4 Ba at 3.59 Å [distorted cuboctahedron]", "Ga1 and Ga2": "4 Pd at 2.59 Å, 4 Ga at 3.20 Å and 4 Ba at 3.48 Å", "Ga3": "3 Pd (1 at 2.66 and 2 at 2.72 Å), 2 In at 2.72 Å and 4 Ba at 3.44 Å"}, "lowest_mixture_of_other_formulas": [{"formula": "BaPd2Ga3", "space_group": "Cmcm", "share_of_atoms": 0.6, "formation_energy_eV_per_atom": -0.683, "structure_is_from": "Alexandria"}, {"formula": "BaPd2Ga2", "space_group": "P2_1/c", "share_of_atoms": 0.25, "formation_energy_eV_per_atom": -0.739, "structure_is_by_analogy": true}, {"formula": "BaIn2", "space_group": "Imma", "share_of_atoms": 0.15, "formation_energy_eV_per_atom": -0.655, "structure_is_from": "the Materials Project"}], "energy_above_that_mixture_meV_per_atom": 66}, "structure": {"cell": {"a": 4.527, "c": 10.873}, "sites": [["Ba", "2g", 0, 0.5, 0.2563], ["Pd", "1a", 0, 0, 0], ["Pd", "2g", 0, 0.5, 0.616], ["In", "1b", 0.5, 0.5, 0], ["Ga", "1c", 0.5, 0.5, 0.5], ["Ga", "1d", 0, 0, 0.5], ["Ga", "2g", 0, 0.5, 0.8605]], "relaxed_in": "r²SCAN", "before_relaxation": {"source": "a calculated one from the Alexandria database", "space_group": "P-4m2", "cell": {"a": 4.521, "c": 11.18}, "sites": [["Ba", "2g", 0, 0.5, 0.257], ["Pd", "1a", 0, 0, 0], ["Pd", "2g", 0, 0.5, 0.6183], ["In", "1b", 0.5, 0.5, 0], ["Ga", "1c", 0.5, 0.5, 0.5], ["Ga", "1d", 0, 0, 0.5], ["Ga", "2g", 0, 0.5, 0.8596]]}}, "notes_on_the_results": {"notes": ["The formation energy is relative to bcc Ba, fcc Pd (ferromagnetic in r²SCAN, unlike the real metal; the moments lower that metal by about 10 meV per Pd atom), tetragonal In and α-Ga.", "No lower state came from starting with parallel spins."]}, "run_times": {"relaxation_and_ground_state": ["The learned potential PET-MAD, first guess at the structure, which DFT may not use (10 atoms): 20 s on 4 vCPUs (AMD EPYC).", "r²SCAN single point, 5 runs (10 atoms): from 16 s (144 k-points, light settings) to 33 s (384 k-points) on 4 vCPUs (AMD EPYC), summing to 2.1 min.", "r²SCAN relaxation (10 atoms, 192 k-points, 5 steps): 11 s on 16 vCPUs (AMD EPYC).", "r²SCAN single point with band energies (10 atoms, 196 k-points, bands at 121 k-points): 20 s on 16 vCPUs (AMD EPYC).", "Together these used 18 vCPU-minutes."]}}